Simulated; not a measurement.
{"formula": "CaCoGe2O6", "space_group": "C2/c", "property": "Bader charges", "method": {"name": "r²SCAN+U (U = 2.3 eV on Co), with Bader's analysis of the density", "program": "our DFT code", "known_error": "In our tests on over 100 crystals, our DFT code's and VASP's mean charges of an element differed by 0.01 e in the median, and by about 0.3 e at most, in perchlorates, where our DFT code's match a calculation with all the electrons."}, "notes": ["A Bader charge is not an oxidation state: in a salt it's usually smaller, and in an alloy it also counts how the atoms share the space.", "Our own script averages the atoms' charges, and gives any maximum of the density on a bond between two like atoms of a non-metal or metalloid to those atoms.", "The remaining notes are on the crystal's structure and ground state.", "In our tests on oxides, the gap in r²SCAN with a U missed measured ones by 0.5 eV on average, and was about as often too wide as too narrow.", "r²SCAN+U can choose the wrong magnetic order, or give one to a crystal that really has none."], "values": {"mean_charges_e": {"Ca": 1.64, "Co": 1.45, "Ge": 2.44, "O": -1.33}, "mean_basin_volumes_Å3": {"Ca": 11.7, "Co": 9.2, "Ge": 7.8, "O": 13.9}}, "structure": {"cell": {"a": 10.163, "b": 8.946, "c": 5.452, "beta": 105.04}, "sites": [["Ca", "4e", 0, 0.1964, 0.25], ["Co", "4e", 0, 0.5907, 0.25], ["Ge", "8f", 0.2154, 0.0984, 0.7717], ["O", "8f", 0.1089, 0.4072, 0.1362], ["O", "8f", 0.1367, 0.2631, 0.6553], ["O", "8f", 0.1413, 0.0293, 0.0144]], "relaxed_in": "r²SCAN+U (U = 2.3 eV on Co)", "starting_structure": "a calculated one from the Materials Project"}, "ground_state": {"method": "r²SCAN+U", "program": "our DFT code", "energy_above_hull_meV_per_atom": 0, "magnetic_order": "antiferromagnetic"}, "run_times": {"this_property": ["Our DFT code, r²SCAN+U single point with Bader charges (40 atoms, 90 k-points, spin-polarised): 1.9 min on 16 vCPUs (AMD EPYC)."]}}